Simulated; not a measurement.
{"formula": "Sc2Ir5P2", "space_group": "P4/mmm", "property": "plasma frequency and Fermi velocity", "method": {"name": "r²SCAN", "program": "The DFT code and BoltzTraP2 26.3.1", "known_error": "In our tests on 28 metals, its plasma frequencies missed the measured ones by 13% in the median and were mostly too high, most of all in the magnets Fe and FeSn, at 1.7 and 2.6 times the measured."}, "notes": ["BoltzTraP2 interpolated the bands from 160 irreducible k-points. The sums over the Fermi surface are at 300 K, without spin–orbit coupling. The plasma frequency is Drude's, unscreened. All electrons are taken to have one mean free path λ, which isn't calculated. Correlations that make electrons heavier are left out."], "values": {"plasma_frequency_eV": 3.37, "rms_fermi_velocity_1e5_m_per_s": 4.57, "resistivity_times_mean_free_path_1e-16_ohm_m2": 20.6, "lowest_plasma_frequency_eV": 2.9, "highest_plasma_frequency_eV": 3.58, "resistivity_times_mean_free_path_along_best_axis_1e-16_ohm_m2": 17.9, "resistivity_times_mean_free_path_along_worst_axis_1e-16_ohm_m2": 29.5}, "structure": {"cell": {"a": 4.006, "c": 8.431}, "sites": [["Sc", "1a", 0, 0, 0], ["Sc", "1b", 0, 0, 0.5], ["Ir", "1c", 0.5, 0.5, 0], ["Ir", "4i", 0, 0.5, 0.2374], ["P", "2h", 0.5, 0.5, 0.3689]], "relaxed_in": "r²SCAN", "starting_structure": "a calculated one from the Alexandria database"}, "ground_state": {"method": "r²SCAN", "program": "dft", "energy_above_hull_meV_per_atom": 0, "magnetic_order": "none"}, "notes_on_the_results": {"notes": ["The plasma frequency is 3.58 eV in the ab plane and 2.90 along c, with a root mean square of 3.37. On their own k-mesh, these sums have 0.31 states per eV and atom at the Fermi level.", "The resistivity times λ is 17.9 × 10⁻¹⁶ Ω m² in the ab plane and 29.5 along c, with a harmonic mean of 20.6."]}, "run_times": {"this_property": ["r²SCAN single point with band energies (9 atoms, 384 k-points, bands at 65 k-points): 15 s on 4 vCPUs (AMD EPYC).", "r²SCAN single point with band energies, 2 runs (9 atoms, 384 k-points): 11 s (bands at 160 k-points) and 11 s (bands at 320 k-points) on 16 vCPUs (AMD EPYC).", "BoltzTraP2, band interpolation and Boltzmann transport, 2 runs (9 atoms, 6 bands): 4 s (160 irreducible k-points) and 5 s (65 irreducible k-points) on 4 vCPUs (AMD EPYC).", "Together these used 7.5 vCPU-minutes."]}}